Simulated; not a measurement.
{"formula": "RuMo2Se4", "space_group": "P-1", "property": "spin–orbit splittings at the band edges", "method": {"name": "r²SCAN with spin–orbit coupling", "program": "dft", "known_error": "In our tests on 11 semiconductors with no atom heavier than tellurium, r²SCAN's split-off energies were typically 5% under the measured ones (in Carrier and Wei, arXiv:cond-mat/0403409), while its gaps are usually too narrow, and its spin splittings have had only one test against measurement (Sakano et al., arXiv:1205.3005)."}, "notes": ["The bands, and so the gap, were made self-consistent with spin–orbit coupling, with no atom moved.", "The crystal has an inversion, which with time reversal keeps every level twofold, so no band's spins are split."], "values": {"r²SCAN_gap_without_the_coupling_eV": 0.59, "r²SCAN_gap_with_the_coupling_eV": 0.53, "valence_top_at": "Γ", "conduction_bottom_at": "Γ", "valence_spin_splitting_meV": 0, "valence_spin_splitting_coefficient_α_eV_Å": 0, "conduction_spin_splitting_meV": 0, "conduction_spin_splitting_coefficient_α_eV_Å": 0}, "measured": ["Measured on Mo4Ru2Se8 (Chevrel phase, R-3): band gap 1.3 eV."], "structure": {"cell": {"a": 6.705, "b": 6.709, "c": 6.814, "alpha": 92.14, "beta": 94.38, "gamma": 94.02}, "sites": [["Ru", "2i", 0.0504, 0.4108, 0.238], ["Mo", "2i", 0.0845, 0.7625, 0.448], ["Mo", "2i", 0.2633, 0.4589, 0.5906], ["Se", "2i", 0.1222, 0.285, 0.8825], ["Se", "2i", 0.2304, 0.1311, 0.3809], ["Se", "2i", 0.2769, 0.7873, 0.7835], ["Se", "2i", 0.3705, 0.6265, 0.2716]], "relaxed_in": "r²SCAN", "starting_structure": "a calculated one from the Materials Project"}, "ground_state": {"method": "r²SCAN", "program": "dft", "energy_above_hull_meV_per_atom": 0, "magnetic_order": "none"}, "notes_on_the_results": {"notes": ["Without the coupling, neither edge is a threefold level that lies clear of the other bands, so no split-off energy is given.", "The remaining notes are on the crystal's structure and ground state.", "At its size, the gap in r²SCAN is typically 20 to 40% too narrow, by our tests, and can be under half the real one."]}, "run_times": {"this_property": ["r²SCAN+SOC single point with band energies (14 atoms, 48 k-points, with a search for the band edges over many further k-points): 33 s on 16 vCPUs (AMD EPYC)."]}}